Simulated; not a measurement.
{"formula": "Ag2SnF8", "space_group": "C2/m", "property": "band gap", "method": {"name": "HSE06, without phonons or spin–orbit coupling, but for the values that name the coupling", "program": "dft", "known_error": "We have no test on such magnets, and in our tests on 44 magnetic insulators of 3d metals HSE06 missed the measured gap by 0.7 eV on average."}, "notes": ["Whether the gap is direct is judged in the zone of the magnetic cell, which is twice as large as the crystal's primitive cell and folds its bands.", "That is with the moments along c, and is only an estimate, since a magnet's band edges may be other states in the two methods.", "The remaining notes are on the crystal's structure and ground state.", "r²SCAN can choose the wrong magnetic order, or give one to a crystal that really has none."], "caution": "The crystal's structure or ground state is in some doubt; see the notes after the results.", "values": {"band_gap_eV": 2.59, "gap_type": "indirect", "least_direct_gap_eV": 2.71, "band_gap_with_spin_orbit_eV": 2.58, "sizes_of_the_largest_moments_within_atomic_spheres_μB": {"Ag": 0.6, "F": 0.18}}, "structure": {"cell": {"a": 9.144, "b": 7.233, "c": 4.759, "beta": 101.72}, "sites": [["Ag", "4i", 0.359, 0, 0.7135], ["Sn", "2a", 0, 0, 0], ["F", "4i", 0.1289, 0, 0.7099], ["F", "4i", 0.4163, 0, 0.2379], ["F", "8j", 0.1312, 0.1904, 0.2151]], "relaxed_in": "r²SCAN", "starting_structure": "a calculated one from the Alexandria database"}, "ground_state": {"method": "r²SCAN", "program": "dft", "energy_above_hull_meV_per_atom": 33, "band_gap_eV": 0.81, "band_gap_with_spin_orbit_eV": 0.8, "magnetic_order": "antiferromagnetic"}, "notes_on_the_results": {"notes": ["The gap with spin–orbit coupling is HSE06's, less the 0.01 eV that the coupling takes from the gap in r²SCAN on this structure.", "The remaining notes are on the crystal's structure and ground state.", "In rougher runs, whose k-points may differ, another magnetic order has nearly the lowest one's energy, and a gap in r²SCAN that is about 0.3 eV narrower."]}, "run_times": {"this_property": ["HSE06 single point with band energies (22 atoms, 3×3×3 k-mesh, bands at 8 k-points, spin-polarised): 70 s on 16 vCPUs (AMD EPYC)."]}}